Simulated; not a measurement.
{"series": "Core levels after adsorption of HfCl4 on hexagonal La₂O₃(0001)", "what_changes": "how the surface is ended", "about": "These values are gathered from the members' own records, and the series may have further members that aren't given here. A pair of members is compared in the methods that have both. The methods disagree on it if two put it in opposite orders, each by more than any stated margin, and it's otherwise too close to tell if one is within that margin. Signs are counted likewise. A percentage is null where the mean size is within the margin. Agreement between methods doesn't show that they're right.", "quantities": [{"quantity": "Hf 4f7/2 binding energy from the clean face's vacuum level, in eV", "methods_and_checks": ["Plane-wave PAW DFT in VASP 6.6.1, as the difference of total energies with and without a core hole, corrected on a surface for the hole's periodic images. Each functional takes the same structure, which r²SCAN+rVV10 in our DFT code relaxed, mostly from a learned potential's proposal. Each element's binding energies are tied to one measured line, so the functionals' agreement on their size shows little, and it's their changes between members that test them. The runs have a frozen core, and on our test molecules r²SCAN's 2p shifts of Al, Si, P and S were on average 6 to 7% larger than all-electron PySCF's, by up to 0.6 eV, and some metals' were off by as large a share or more. A small shift whose initial- and final-state parts nearly cancel can be off by a larger one. A member with unlike atoms of an element gives the sort that its note names. Unless the quantity names an element, that atom can be of another element from one member to the next, as the one that binds comes first. Outside metals each face has its own zero, its vacuum level, so a change of binding energy between faces includes that of their potentials, and spectra wouldn't show it as it stands. Members can differ in their site and coverage, and their own records have the known errors."], "members": [{"member": "bare hexagonal La₂O₃(0001)", "note": "4f7/2 of Hf in HfCl4, bonded to 4 Cl, and to O of the surface; its own record has a doubt; its sort is unchecked against measurements. Its energy was slow to settle, as La₂O₃'s is without a hole too.", "r²SCAN": 21.59, "HSE06": 21.67, "PBEsol": 21.21}, {"member": "hydroxylated hexagonal La₂O₃(0001), with 10.0 OH per nm²", "note": "4f7/2 of Hf in HfCl4, bonded to 4 Cl, and to 2 O of the surface; its own record has a doubt; its sort is unchecked against measurements. Its energy was slow to settle, as La₂O₃'s is without a hole too.", "r²SCAN": 20.34, "HSE06": 20.37, "PBEsol": 19.94}], "agreement": {"margin": 0.1, "all methods": {"on_each_member's_sign": {"agree": 2, "disagree": 0}, "on_each_pair's_order": {"agree": 1, "disagree": 0}}, "HSE06 against r²SCAN": {"on_each_member's_sign": {"agree": 2, "disagree": 0}, "on_each_pair's_order": {"agree": 1, "disagree": 0}, "mean_difference": 0.055, "mean_absolute_difference_as_percent_of_the_mean_size": 0.3, "mean_absolute_difference_in_changes_between_members_as_percent_of_their_mean_size": 4.0}, "PBEsol against r²SCAN": {"on_each_member's_sign": {"agree": 2, "disagree": 0}, "on_each_pair's_order": {"agree": 1, "disagree": 0}, "mean_difference": -0.39, "mean_absolute_difference_as_percent_of_the_mean_size": 1.9, "mean_absolute_difference_in_changes_between_members_as_percent_of_their_mean_size": 1.6}}}, {"quantity": "shift from free HfCl4's Hf bonded to 4 Cl, in eV", "methods_and_checks": ["Plane-wave PAW DFT in VASP 6.6.1, as the difference of total energies with and without a core hole, corrected on a surface for the hole's periodic images. Each functional takes the same structure, which r²SCAN+rVV10 in our DFT code relaxed, mostly from a learned potential's proposal. Each element's binding energies are tied to one measured line, so the functionals' agreement on their size shows little, and it's their changes between members that test them. The runs have a frozen core, and on our test molecules r²SCAN's 2p shifts of Al, Si, P and S were on average 6 to 7% larger than all-electron PySCF's, by up to 0.6 eV, and some metals' were off by as large a share or more. A small shift whose initial- and final-state parts nearly cancel can be off by a larger one. A member with unlike atoms of an element gives the sort that its note names. Unless the quantity names an element, that atom can be of another element from one member to the next, as the one that binds comes first. Outside metals each face has its own zero, its vacuum level, so a change of binding energy between faces includes that of their potentials, and spectra wouldn't show it as it stands. Members can differ in their site and coverage, and their own records have the known errors."], "members": [{"member": "bare hexagonal La₂O₃(0001)", "note": "4f7/2 of Hf in HfCl4, bonded to 4 Cl, and to O of the surface; counted from free HfCl4's Hf bonded to 4 Cl; its own record has a doubt; its sort is unchecked against measurements. Its energy was slow to settle, as La₂O₃'s is without a hole too.", "r²SCAN": -2.68, "HSE06": -2.6, "PBEsol": -2.68}, {"member": "hydroxylated hexagonal La₂O₃(0001), with 10.0 OH per nm²", "note": "4f7/2 of Hf in HfCl4, bonded to 4 Cl, and to 2 O of the surface; counted from free HfCl4's Hf bonded to 4 Cl; its own record has a doubt; its sort is unchecked against measurements. Its energy was slow to settle, as La₂O₃'s is without a hole too.", "r²SCAN": -3.93, "HSE06": -3.89, "PBEsol": -3.95}], "agreement": {"margin": 0.1, "all methods": {"on_each_member's_sign": {"agree": 2, "disagree": 0}, "on_each_pair's_order": {"agree": 1, "disagree": 0}}, "HSE06 against r²SCAN": {"on_each_member's_sign": {"agree": 2, "disagree": 0}, "on_each_pair's_order": {"agree": 1, "disagree": 0}, "mean_difference": 0.06, "mean_absolute_difference_as_percent_of_the_mean_size": 1.8, "mean_absolute_difference_in_changes_between_members_as_percent_of_their_mean_size": 3.2}, "PBEsol against r²SCAN": {"on_each_member's_sign": {"agree": 2, "disagree": 0}, "on_each_pair's_order": {"agree": 1, "disagree": 0}, "mean_difference": -0.01, "mean_absolute_difference_as_percent_of_the_mean_size": 0.3, "mean_absolute_difference_in_changes_between_members_as_percent_of_their_mean_size": 1.6}}}, {"quantity": "Cl 2p3/2 binding energy from the clean face's vacuum level, in eV", "methods_and_checks": ["Plane-wave PAW DFT in VASP 6.6.1, as the difference of total energies with and without a core hole, corrected on a surface for the hole's periodic images. Each functional takes the same structure, which r²SCAN+rVV10 in our DFT code relaxed, mostly from a learned potential's proposal. Each element's binding energies are tied to one measured line, so the functionals' agreement on their size shows little, and it's their changes between members that test them. The runs have a frozen core, and on our test molecules r²SCAN's 2p shifts of Al, Si, P and S were on average 6 to 7% larger than all-electron PySCF's, by up to 0.6 eV, and some metals' were off by as large a share or more. A small shift whose initial- and final-state parts nearly cancel can be off by a larger one. A member with unlike atoms of an element gives the sort that its note names. Unless the quantity names an element, that atom can be of another element from one member to the next, as the one that binds comes first. Outside metals each face has its own zero, its vacuum level, so a change of binding energy between faces includes that of their potentials, and spectra wouldn't show it as it stands. Members can differ in their site and coverage, and their own records have the known errors."], "members": [{"member": "bare hexagonal La₂O₃(0001)", "note": "2p3/2 of Cl in HfCl4, bonded to Hf, and to 2 La of the surface; its own record has a doubt; its sort is unchecked against measurements. Its energy was slow to settle, as La₂O₃'s is without a hole too.", "r²SCAN": 203.38, "HSE06": 203.42, "PBEsol": 203.37}, {"member": "hydroxylated hexagonal La₂O₃(0001), with 10.0 OH per nm²", "note": "2p3/2 of Cl in HfCl4, bonded to Hf, and to 2 La of the surface; its own record has a doubt; its sort is unchecked against measurements. Its energy was slow to settle, as La₂O₃'s is without a hole too.", "r²SCAN": 202.19, "HSE06": 202.18, "PBEsol": 202.17}], "agreement": {"margin": 0.1, "all methods": {"on_each_member's_sign": {"agree": 2, "disagree": 0}, "on_each_pair's_order": {"agree": 1, "disagree": 0}}, "HSE06 against r²SCAN": {"on_each_member's_sign": {"agree": 2, "disagree": 0}, "on_each_pair's_order": {"agree": 1, "disagree": 0}, "mean_difference": 0.015, "mean_absolute_difference_as_percent_of_the_mean_size": 0.0, "mean_absolute_difference_in_changes_between_members_as_percent_of_their_mean_size": 4.2}, "PBEsol against r²SCAN": {"on_each_member's_sign": {"agree": 2, "disagree": 0}, "on_each_pair's_order": {"agree": 1, "disagree": 0}, "mean_difference": -0.015, "mean_absolute_difference_as_percent_of_the_mean_size": 0.0, "mean_absolute_difference_in_changes_between_members_as_percent_of_their_mean_size": 0.8}}}, {"quantity": "shift from free HfCl4's Cl bonded to Hf, in eV", "methods_and_checks": ["Plane-wave PAW DFT in VASP 6.6.1, as the difference of total energies with and without a core hole, corrected on a surface for the hole's periodic images. Each functional takes the same structure, which r²SCAN+rVV10 in our DFT code relaxed, mostly from a learned potential's proposal. Each element's binding energies are tied to one measured line, so the functionals' agreement on their size shows little, and it's their changes between members that test them. The runs have a frozen core, and on our test molecules r²SCAN's 2p shifts of Al, Si, P and S were on average 6 to 7% larger than all-electron PySCF's, by up to 0.6 eV, and some metals' were off by as large a share or more. A small shift whose initial- and final-state parts nearly cancel can be off by a larger one. A member with unlike atoms of an element gives the sort that its note names. Unless the quantity names an element, that atom can be of another element from one member to the next, as the one that binds comes first. Outside metals each face has its own zero, its vacuum level, so a change of binding energy between faces includes that of their potentials, and spectra wouldn't show it as it stands. Members can differ in their site and coverage, and their own records have the known errors."], "members": [{"member": "bare hexagonal La₂O₃(0001)", "note": "2p3/2 of Cl in HfCl4, bonded to Hf, and to 2 La of the surface; counted from free HfCl4's Cl bonded to Hf; its own record has a doubt; its sort is unchecked against measurements. Its energy was slow to settle, as La₂O₃'s is without a hole too.", "r²SCAN": -2.75, "HSE06": -2.73, "PBEsol": -2.77}, {"member": "hydroxylated hexagonal La₂O₃(0001), with 10.0 OH per nm²", "note": "2p3/2 of Cl in HfCl4, bonded to Hf, and to 2 La of the surface; counted from free HfCl4's Cl bonded to Hf; its own record has a doubt; its sort is unchecked against measurements. Its energy was slow to settle, as La₂O₃'s is without a hole too.", "r²SCAN": -3.94, "HSE06": -3.97, "PBEsol": -3.97}], "agreement": {"margin": 0.1, "all methods": {"on_each_member's_sign": {"agree": 2, "disagree": 0}, "on_each_pair's_order": {"agree": 1, "disagree": 0}}, "HSE06 against r²SCAN": {"on_each_member's_sign": {"agree": 2, "disagree": 0}, "on_each_pair's_order": {"agree": 1, "disagree": 0}, "mean_difference": -0.005, "mean_absolute_difference_as_percent_of_the_mean_size": 0.7, "mean_absolute_difference_in_changes_between_members_as_percent_of_their_mean_size": 4.2}, "PBEsol against r²SCAN": {"on_each_member's_sign": {"agree": 2, "disagree": 0}, "on_each_pair's_order": {"agree": 1, "disagree": 0}, "mean_difference": -0.025, "mean_absolute_difference_as_percent_of_the_mean_size": 0.7, "mean_absolute_difference_in_changes_between_members_as_percent_of_their_mean_size": 0.8}}}, {"quantity": "shift from the substrate's own line, of a surface atom that the species has changed, in eV", "methods_and_checks": ["Plane-wave PAW DFT in VASP 6.6.1, as the difference of total energies with and without a core hole, corrected on a surface for the hole's periodic images. Each functional takes the same structure, which r²SCAN+rVV10 in our DFT code relaxed, mostly from a learned potential's proposal. Each element's binding energies are tied to one measured line, so the functionals' agreement on their size shows little, and it's their changes between members that test them. The runs have a frozen core, and on our test molecules r²SCAN's 2p shifts of Al, Si, P and S were on average 6 to 7% larger than all-electron PySCF's, by up to 0.6 eV, and some metals' were off by as large a share or more. A small shift whose initial- and final-state parts nearly cancel can be off by a larger one. A member with unlike atoms of an element gives the sort that its note names. Unless the quantity names an element, that atom can be of another element from one member to the next, as the one that binds comes first. Outside metals each face has its own zero, its vacuum level, so a change of binding energy between faces includes that of their potentials, and spectra wouldn't show it as it stands. Members can differ in their site and coverage, and their own records have the known errors."], "members": [{"member": "bare hexagonal La₂O₃(0001)", "note": "1s of surface O bonded to 3 La, and to Hf of the species; its own record has a doubt; its sort is unchecked against measurements. Its energy was slow to settle, as La₂O₃'s is without a hole too.", "r²SCAN": 1.97, "HSE06": 2.06, "PBEsol": 1.79}, {"member": "hydroxylated hexagonal La₂O₃(0001), with 10.0 OH per nm²", "note": "1s of surface O bonded to 3 La, and to Hf of the species; its own record has a doubt; its sort is unchecked against measurements. Its energy was slow to settle, as La₂O₃'s is without a hole too.", "r²SCAN": 1.09, "HSE06": 1.14, "PBEsol": 0.95}], "agreement": {"margin": 0.1, "all methods": {"on_each_member's_sign": {"agree": 2, "disagree": 0}, "on_each_pair's_order": {"agree": 1, "disagree": 0}}, "HSE06 against r²SCAN": {"on_each_member's_sign": {"agree": 2, "disagree": 0}, "on_each_pair's_order": {"agree": 1, "disagree": 0}, "mean_difference": 0.07, "mean_absolute_difference_as_percent_of_the_mean_size": 4.6, "mean_absolute_difference_in_changes_between_members_as_percent_of_their_mean_size": 4.5}, "PBEsol against r²SCAN": {"on_each_member's_sign": {"agree": 2, "disagree": 0}, "on_each_pair's_order": {"agree": 1, "disagree": 0}, "mean_difference": -0.16, "mean_absolute_difference_as_percent_of_the_mean_size": 10.5, "mean_absolute_difference_in_changes_between_members_as_percent_of_their_mean_size": 4.5}}}]}